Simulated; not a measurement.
{"property": "migration barrier, by several methods", "host": "ZnTe", "host_structure": "zinc-blende", "defect": "interstitial Cl", "charge": 1, "unpaired_electrons": 0, "definition": "The highest point of the lowest path that was found on which the guest can travel without end in at least one direction, counted from the defect's lowest form (a form is a relaxed local minimum), at a fixed charge and spin. As for diffusion in equilibrium, the path needn't pass through that form, though a guest that starts there has to get out of it first. The guest may take a host atom's site while that atom stays beside it (within 3.3 Å for the lowest form, unless the path has a lower one, and about 4.7 Å on the way, or 0.3 Å more in the larger cell). It leaves out the energy to form the defect, and any trapping at others. That path is r²SCAN's, for travel in all three dimensions, to within about 0.05 eV. A rough first look in r²SCAN tried the charges +1 and −1. This one was taken as the lowest of those over part of the gap. It needn't be the stable one at a given Fermi level.", "in_every_method": "The structures are r²SCAN's, in fixed supercells on the host's r²SCAN lattice, and the other methods' values are at those. A method shares the doubts of those that it builds on. There is no zero-point, thermal or spin–orbit term, and the two functionals have no added dispersion term. The values are for supercells with no spin polarisation, and a state with opposite moments on two parts of the defect can be lower. A charged cell has a uniform background, and no correction, which would nearly cancel in a barrier.", "check_against_measurements": "Only the two functionals were set against measurements of anything like this defect. The search can miss a lower form or path, which no later method would mend, and a measured barrier can include trapping or be along a harder direction.", "methods": [{"method": "r²SCAN", "program": "dft", "how": "Plane-wave PAW DFT, on the host's r²SCAN lattice, with the supercell fixed and all atoms free. Forms were relaxed from many starts and joined by climbing-image elastic bands, in r²SCAN at 420 eV, in 64 sites with 2×2×2 k-points. The search then went on from its low forms and hops in 128 sites with one mean-value k-point. In all it took 59 relaxations and 35 bands in r²SCAN. r²SCAN's barrier is from single points on the deciding structures, at 520 eV with 2×2×2 k-points. Those runs were made earlier, and aren't among the times below.", "known_error": "It missed 10 loosely measured barriers of interstitials, most in nitrides, by 0.43 eV on average (at worst 1.15 too low).", "doubts": ["Some of these results are doubtful; see the notes after them."], "barrier_eV": 0.57, "notes_on_the_results": {"doubts": ["The final single points moved r²SCAN's barrier by -0.15 eV, so it depends on the k-points, or on which electronic state a run finds."]}}, {"method": "HSE06", "program": "dft", "how": "r²SCAN's value, plus the change from r²SCAN to HSE06 in self-consistent single points, in 64 sites at 520 eV with 2×2×2 k-points.", "known_error": "With its own structures it did about as well as r²SCAN on those.", "barrier_eV": 0.56}, {"method": "RPA+ on r²SCAN's orbitals", "program": "dft", "how": "r²SCAN's value, plus the change from r²SCAN to exact exchange with random-phase correlation and a local short-range correction, evaluated once on r²SCAN's orbitals. That is for the whole cell of 64 sites at 500 eV, without the cores' correlation, at the one k-point (½, ½, 0).", "known_error": "It wasn't checked on this sort of defect, and was no nearer than r²SCAN to other guests' measured barriers. Another k-point moved its change by up to 0.24 eV in a test with a small gap, and by 0.03 or less in four others.", "barrier_eV": 0.54, "each_run_with_its_scf": ["44.3 minutes on 32 vCPUs, with 30 GiB", "43.9 minutes on 32 vCPUs, with 30 GiB"]}, {"method": "RPA+ on HSE06's orbitals", "program": "dft", "how": "HSE06's value, plus the change from HSE06 to exact exchange with random-phase correlation and a local short-range correction, evaluated once on HSE06's orbitals. That is for the whole cell of 64 sites at 500 eV, without the cores' correlation, at the one k-point (½, ½, 0).", "known_error": "It wasn't checked on this sort of defect, and was no nearer than r²SCAN to other guests' measured barriers. Other k-points moved its change by up to 0.05 eV in five hops in Si and Ge.", "barrier_eV": 0.53, "each_run_with_its_scf": ["56.2 minutes on 32 vCPUs, with 38 GiB", "52.7 minutes on 32 vCPUs, with 38 GiB"]}, {"method": "CCSD(T) embedded in RPA+", "program": "dft", "how": "The value in RPA+ on HSE06's orbitals, plus the change when coupled cluster with singles, doubles and perturbative triples replaces it for 64 electrons on and around 1 Cl, 1 Te and 4 Zn, in the same cell and at the same k-point. It keeps about 8 to 11 virtual natural orbitals for each occupied one, with an MP2 correction for more. The rest of the crystal stays in RPA+.", "known_error": "It wasn't checked on this sort of defect, and was no nearer than r²SCAN to other guests' measured barriers. A larger region or more virtual orbitals moved it by up to 0.03 eV in five simple closed-shell hops.", "barrier_eV": 0.55, "each_run_with_its_scf_and_rpa": ["130.8 minutes on 60 vCPUs, with 51 GiB", "80.5 minutes on 60 vCPUs, with 51 GiB"]}], "warnings_in_those_runs": {"correlation_precision": "With these settings, the correlated method runs partly below double precision."}, "structures": {"about": "r²SCAN's places in the smaller cell, in Å, of the atoms near the change, at the minimum and then at the saddle, where like atoms are paired by nearness. The saddle needn't lie beside the minimum, so the arrows needn't show a single hop, and an atom's periodic image may be nearer to the guest than the place that is shown. A star marks CCSD(T)'s region.", "unit_cell_ang": [[6.114, 0.0, 0.0], [0.0, 6.114, 0.0], [0.0, 0.0, 6.114]], "supercell_ang": [[0.0, 0.0, 12.228], [12.228, 0.0, 0.0], [0.0, 12.228, 0.0]], "atoms": ["Cl* 0.00 0.00 0.00 → -0.44 1.07 0.14", "Te* 1.75 1.73 -0.20 → 1.95 1.07 0.13", "Zn* -0.87 -0.89 2.00 → -0.84 -0.74 1.95", "Zn* 2.75 2.73 2.01 → 2.85 2.82 1.88", "Zn* -0.40 2.87 -1.58 → -0.84 2.91 -1.70", "Zn* 2.88 -0.42 -1.57 → 2.86 -0.67 -1.62", "Te -2.21 -2.23 0.16 → -2.07 -2.09 0.11"]}, "run_times": ["r²SCAN single point, in the DFT code, 2 runs (65 atoms): 38 to 41 s each on 16 vCPUs (AMD EPYC).", "HSE06 single point, in the DFT code, 2 runs (65 atoms): 255 to 259 s each on 16 vCPUs (AMD EPYC).", "RPA+ single point on r²SCAN's orbitals, in the DFT code, 2 runs (65 atoms): 2,634 to 2,660 s each on 32 vCPUs (AMD EPYC).", "RPA+ single point on HSE06's orbitals, in the DFT code, 2 runs (65 atoms): 3,163 to 3,372 s each on 32 vCPUs (AMD EPYC).", "CCSD(T) within RPA+ single point on HSE06's orbitals, in the DFT code, with no result, 2 runs (65 atoms): 4,677 to 5,079 s each on 32 vCPUs (AMD EPYC).", "CCSD(T) within RPA+ single point on HSE06's orbitals, in the DFT code, 2 runs (65 atoms): 4,829 to 7,851 s each on 60 vCPUs (AMD EPYC, Intel Xeon)."]}